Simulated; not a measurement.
{"formula": "Y2SnSi2", "space_group": "P4/mbm", "property": "orbital make-up of the electronic states", "method": {"name": "r²SCAN, with Löwdin's projections of the states", "program": "our DFT code", "known_error": "In our tests on 61 crystals, our DFT code and VASP agreed within 0.05 eV on a centre and 1 point on a share nine times in ten, but another choice of orbitals often changes a share by 10 to 60% of itself, and typically moves a centre by 0.1 eV, or by 0.3 for an early metal's d and 0.7 for a metal's p."}, "notes": ["Our DFT code projects the states on free atoms' orbitals, made orthogonal by Löwdin's method, and our own script averages over energy, so counts and shares are approximate.", "A shell's centre is the mean energy of the middle 80% of its filled states, over all its element's atoms, and its marks are the means around their 10% and 90% points. Its count includes its share of the bonds, so a formally empty shell has one too.", "Energies are from the Fermi level, and states are counted down to −17 eV. A shell may have gaps between its marks, so its centre is a mean and needn't be a level. Weight in a distant band can pull a mark far out, and the centre too.", "Densities of states are of both spins, and are converged to about 5%, except beside narrow peaks and in dips. Those at the Fermi level are averaged over about 0.1 eV, so beside a steep edge they take in its tail.", "The rest of the states lies in shells that aren't named, such as most elements' outer s, or in no orbital, as between the atoms. Most metals' empty p shells aren't projected on, so their neighbours' counts and shares take in part of that weight.", "The d shell of Y is wide enough to take in part of the neighbours' states, so its weight in the filled states and at the Fermi level can be too high.", "These states are calculated without spin–orbit coupling, which would split Sn 5p."], "values": {"filled_shells": {"Y 4d": {"electrons_per_atom": 2.2, "centre_eV": -2.78, "lower_mark_eV": -7.8, "upper_mark_eV": -0.5}, "Sn 5s": {"electrons_per_atom": 1.5, "centre_eV": -7.25, "lower_mark_eV": -10.1, "upper_mark_eV": -1.1}, "Sn 5p": {"electrons_per_atom": 2.6, "centre_eV": -3.52, "lower_mark_eV": -7.5, "upper_mark_eV": -1.1}, "Si 3p": {"electrons_per_atom": 2.9, "centre_eV": -3.35, "lower_mark_eV": -7.3, "upper_mark_eV": -1.3}}, "states_at_the_fermi_level_per_eV_per_atom": 0.41, "mean_states_per_eV_per_atom_in_ranges_from_the_fermi_level": {"−1.5 to 0 eV": 0.36, "−0.3 to 0 eV": 0.3, "0 to 0.3 eV": 0.49, "0 to 1.5 eV": 0.68}, "shares_at_the_fermi_level_percent": {"Y 4d": 50, "Si 3p": 18, "Sn 5p": 16, "Sn 5s": 4, "the rest": 13}, "states_at_the_fermi_level_per_eV_per_atom_of_its_element": {"Y 4d": 0.51, "Sn 5s": 0.081, "Sn 5p": 0.32, "Si 3p": 0.18}}, "structure": {"cell": {"a": 7.298, "c": 4.184}, "sites": [["Y", "4g", 0.18, 0.68, 0], ["Sn", "2b", 0, 0, 0.5], ["Si", "4h", 0.3856, 0.8856, 0.5]], "relaxed_in": "r²SCAN", "starting_structure": "a calculated one from the Alexandria database"}, "ground_state": {"method": "r²SCAN", "program": "our DFT code", "energy_above_hull_meV_per_atom": 50, "magnetic_order": "none"}, "notes_on_the_results": {"notes": ["Within 1.5 eV of the Fermi level the density of states, per eV and atom and averaged over about 0.1 eV, is highest (1.05) at +1.35 eV. Within 1.5 eV of the Fermi level it is lowest (0.27) at −0.20 eV."]}, "run_times": {"this_property": ["Our DFT code, r²SCAN single point with density of states (10 atoms, 225 k-points, 1,296-point k-mesh for the density of states): 12 s on 16 vCPUs (AMD EPYC)."]}}